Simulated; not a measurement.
{"step": "cyclo[CH2CH2CH2CHCH]* → cyclo[CH2CH2CHCHCH]* + H*", "face": "NiAl(100)", "about": "Part of a network of reactions for the thermal atomic layer deposition of NiAl on itself. The slab was cut from the crystal at rev-vdW-DF2's lattice (a = 2.881 Å), and is 8.6 Å thick, with its lowest 57% of atoms held and Al outermost. In rev-vdW-DF2 its surface energy is 26% above that of the lowest face that was tried, (110), at chemical potentials midway between those of the film's equilibria with its two neighbouring solids. In rev-vdW-DF2's tests of this slab with Cl, CO and an adatom, a finer k-mesh than the energies' moved an energy of adsorption by up to 0.02 eV (1.4%), a wider cell (where the site was the same) by 0.007 eV (0.4%), and more held layers by 0.03 eV (1.9%), where the percentages are of those energies' mean size.", "method": "Plane-wave PAW DFT in our DFT code. rev-vdW-DF2 made the structures and vibrations, from starts that learned potentials proposed, and r²SCAN+rVV10, optB88-vdW and RPBE are single points on those structures. optB88-vdW is close kin to rev-vdW-DF2, so their agreement shows little, and RPBE has no dispersion, so it binds large fragments too weakly. A star marks what is adsorbed. Each fragment is alone in its cell on a clean face, where a film that grows is crowded and rough. Energies are electronic, with no zero-point energy unless they say so. The slab is Al48Ni36, with its lowest 48 atoms held, in a cell of 1.00 nm² by 27.5 Å, with a dipole correction. Its k-mesh is 2×2 shifted for structures and 3×3 shifted for energies, which are extrapolated from a Gaussian smearing of 0.2 eV. Each energy had a search for lower electronic states. rev-vdW-DF2's also tested for a magnet, and the other methods have spin only where it found one. Wavenumbers are with the slab held still, so by the reduced mass the stretch of a bond to one of its atoms is too low, by up to about half where that atom is much the lighter. Reactants and products are each at their lowest found, and apart, from runs that aren't among those timed here. Free molecules and solids were relaxed in rev-vdW-DF2 too, in cells and meshes of their own, and each method has one cutoff for them and the slab. Atoms count as bonded within 1.22 times the sum of their covalent radii plus 0.1 Å, and hollows of different stacking aren't told apart.", "search": "The learned potential PET-MAD began 18 scans and 40 guesses with the bonds half made, and refined the lowest, which it also tried at 24 other places. Another learned potential climbed from 32 copies of the lowest tops. DFT tried 2 of the lowest paths, and a lower one may exist. Moves between sites and conformers are taken to be faster than the step. One calculator jumped between all these structures, which is the likely cause of any warning on its trajectory's energy.", "known_errors": ["Against 15 barriers of small molecules on Ru, Rh, Ir and NiAl, derived from measurements (three are those of functionals that match molecular beams, one of them RPBE), the mean absolute error was 0.41 eV (46% of the mean size) in rev-vdW-DF2, 0.50 (55%) in r²SCAN+rVV10, 0.35 (39%) in optB88-vdW and 0.16 (18%) in RPBE. On average rev-vdW-DF2 put the 7 from the gas 0.56 eV (77%) too low, the 5 splittings on the surface 0.29 eV (31%) too low and the 3 recombinations 0.28 eV (22%) too high. In rev-vdW-DF2, 29 differences between them of over 0.2 eV (0.87 on average) were 58% off, and 86% had the right sign. So rev-vdW-DF2 missed our pass mark (0.2 eV and 25%, with differences under 50% off and 85% right in sign). RPBE met it. Trends between faces are barely tested. No measured case had a halogen, a precursor or a large ligand, or was on Mo or a silicide.", "A random 162 steps were searched again on PET-MAD alone, about three times as hard and from another seed. In rev-vdW-DF2 its top was over 0.1 eV lower (about 14% of a typical barrier) in 24, and that much higher in 11. Only 10 of the lower ones were converged saddles that lead to the products, and those were at most 0.5 eV lower.", "As a test of the program alone, VASP made r²SCAN+rVV10 single points on the same structures for 1099 steps of smaller fragments without spin. Its barriers differed from our DFT code's by a mean 0.004 eV (0.6% of their mean size), and by at most 0.03."], "outcome": "The top is a saddle that was converged on DFT's forces, with a negative curvature along its mode. DFT relaxations from its two sides gave the structures before and after it. Those could stop at 0.05 eV/Å, so either may be a shelf and no true minimum.", "top_above_the_reactants_eV": {"rev-vdW-DF2": 0.87, "r²SCAN+rVV10": 0.9, "optB88-vdW": 0.88, "RPBE": 0.98, "range": "0.11 eV, 12% of their mean size (0.03 eV without RPBE)"}, "top_above_the_free_molecule_eV": {"rev-vdW-DF2": -0.94, "r²SCAN+rVV10": -1.03, "optB88-vdW": -1.0, "RPBE": 0.13, "range": "1.16 eV, 150% of their mean size (0.09 eV without RPBE)", "signs": "differ, but only by RPBE's"}, "reaction_energy_eV": {"rev-vdW-DF2": -0.34, "r²SCAN+rVV10": -0.37, "optB88-vdW": -0.38, "RPBE": -0.14, "range": "0.24 eV, 78% of their mean size (0.04 eV without RPBE)", "signs": "agree"}, "rates": {"about": "By transition-state theory, at kT/h over the highest in free energy of the top and the two sides, with no tunnelling, diffusion or count of equivalent paths. Where two fragments meet, a constant is per site, and is to be multiplied by both coverages. The adsorbate's atoms vibrate harmonically on a rigid slab, with imaginary modes and those under 50 cm⁻¹ raised to that, which understates the entropy of what is loosely bound.", "°C": [200, 300, 400], "forward": {"rev-vdW-DF2_zero_point_change_to_the_top_eV": -0.16, "rev-vdW-DF2_prefactor_over_the_top_at_300_°C_per_s": "5.2e+12", "log10_rate_constant_per_s": {"rev-vdW-DF2": [5.1, 6.5, 7.5], "r²SCAN+rVV10": [4.8, 6.3, 7.3], "optB88-vdW": [5.0, 6.4, 7.4], "RPBE": [3.9, 5.5, 6.6], "range": [1.2, 1.0, 0.9], "range_without_RPBE": [0.3, 0.2, 0.2]}}, "backward": {"rev-vdW-DF2_zero_point_change_to_the_top_eV": -0.01, "rev-vdW-DF2_prefactor_over_the_top_at_300_°C_per_s": "2.3e+13", "log10_rate_constant_per_s": {"rev-vdW-DF2": [0.6, 2.9, 4.5], "r²SCAN+rVV10": [0.0, 2.4, 4.0], "optB88-vdW": [0.1, 2.5, 4.1], "RPBE": [1.4, 3.6, 5.1], "range": [1.4, 1.2, 1.1], "range_without_RPBE": [0.6, 0.5, 0.5]}}, "from_the_gas": {"about": "Of an ideal gas that is trapped at every collision, and then either leaves or takes this step, on 15 sites a nm².", "collisions_per_site_and_s_at_10_Pa": [9800.0, 8900.0, 8200.0], "log10_chance_per_collision": {"rev-vdW-DF2": [0.0, 0.0, 0.0], "r²SCAN+rVV10": [0.0, 0.0, 0.0], "optB88-vdW": [0.0, 0.0, 0.0], "RPBE": [-5.0, -5.0, -4.9], "range": [5.0, 5.0, 4.9], "range_without_RPBE": [0.0, 0.0, 0.0]}}}, "in_rev-vdW-DF2": {"apart": {"cyclo[CH2CH2CH2CHCH]*": "C to 1 Al (×2)", "cyclo[CH2CH2CHCHCH]*": "C to 1 Al (×3); H to 1 Al", "H*": "H to 1 Al"}, "along_the_path": {"before": {"eV_against_the_top_on_the_structures_mesh": -0.87, "parting_C11–H12_Å": 1.13, "bonded": "C to 1 Al (×2)"}, "top": {"eV_against_the_top_on_the_structures_mesh": 0.0, "parting_C11–H12_Å": 1.86, "bonded": "C to 1 Al (×2); H to 1 Al"}, "after": {"eV_against_the_top_on_the_structures_mesh": -0.19, "parting_C11–H12_Å": 2.96, "bonded": "C to 1 Al; H to 1 Al"}}, "at_the_top": {"bonds_to_the_slab_Å": {"C1–Al(s)": [2.19], "C3–Al(s)": [2.04], "H12–Al(s)": [1.66]}, "own_bonds_Å": {"C1–C3": 1.54, "C3–C5": 1.54, "C5–C8": 1.54, "C1–C11": 1.4, "C8–C11": 1.5}, "bader_charge_e": -1.55, "bader_charges_e": {"C1": -0.44, "C3": -0.58, "C5": 0.04, "C8": 0.04, "C11": -0.02}, "work_function_eV": {"clean": 4.22, "with_it": 3.63}, "largest_move_of_a_slab_atom_Å": 0.14, "wavenumbers_cm-1": "474i 89 106 167 185 211 315 395 509 571 640 715 773 802 857 874 904 922 948 994 1001 1053 1103 1169 1202 1229 1248 1285 1378 1390 1410 1559 2655 2881 2906 2915 2982 2991 3081", "structure_Å": "C1 0.00 0.00 2.10; H2 -0.50 0.98 2.19; C3 -0.83 -1.30 2.08; H4 -1.76 -1.16 2.65; C5 0.10 -2.31 2.79; H6 -0.46 -3.03 3.41; H7 0.64 -2.95 2.05; C8 1.15 -1.50 3.56; H9 2.13 -2.00 3.65; H10 0.80 -1.28 4.59; C11 1.18 -0.19 2.82; H12 2.54 -0.77 1.68; H13 1.84 0.63 3.11; Al(s) 0.36 0.62 0.03; Al(s) -1.26 -1.74 0.14; Al(s) 2.78 -0.99 0.05"}}, "notes": ["No barrier was sought between the gas and its adsorbed state."], "run_times": ["a search for a fragment's poses with the learned potential PET-MAD (97 atoms): 552 s on 16 vCPUs (AMD EPYC).", "a search for a step's saddles with the learned potential PET-MAD (97 atoms): 521 s on 16 vCPUs (Intel Xeon).", "rev-vdW-DF2 search for a saddle and its ends in our DFT code, with the learned potential PET-MAD choosing the steps (97 atoms): 554 s on 16 vCPUs (AMD EPYC).", "rev-vdW-DF2 relaxation of a slab in our DFT code (84 atoms): 53 s on 16 vCPUs (Intel Xeon).", "rev-vdW-DF2 single point on a slab in our DFT code, with a search for lower electronic states, 3 runs (84 to 97 atoms): 37 to 649 s each on 16 vCPUs (AMD EPYC, Intel Xeon).", "r²SCAN+rVV10 single point on a slab in our DFT code, with a search for lower electronic states, 2 runs (84 to 97 atoms): 130 to 297 s each on 16 vCPUs (AMD EPYC, Intel Xeon).", "optB88-vdW single point on a slab in our DFT code, with a search for lower electronic states, 2 runs (84 to 97 atoms): 55 to 73 s each on 16 vCPUs (AMD EPYC, Intel Xeon).", "RPBE single point on a slab in our DFT code, with a search for lower electronic states, 2 runs (84 to 97 atoms): 42 to 44 s each on 16 vCPUs (AMD EPYC, Intel Xeon).", "searches for saddles and their ends with a learned potential, and not DFT (97 atoms): 9 s on one shared H100.", "rev-vdW-DF2 force constants of an adsorbate by finite differences in our DFT code, 3 runs (97 atoms): 291 to 694 s each on 16 vCPUs (AMD EPYC, Intel Xeon)."]}